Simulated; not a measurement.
{"formula": "Na2FeO3", "space_group": "C2/m", "property": "relaxed structure and formation energy", "method": {"name": "r²SCAN+U (U = 2.5 eV on Fe)", "program": "dft", "known_error": "On oxides and halides with a U in our tests, it missed measured formation enthalpies by 0.03 eV per atom and volumes by 1% on average. Its competing phases and elements may have used any of our builds. Put on one zero, their energies agreed within 0.13 meV per atom in nine of ten, but about one magnetic run in fifty ended in another state."}, "notes": ["The hull is built from a list of measured and predicted phases of these elements, in the same method. Most of those were relaxed by a learned potential and then loosely by DFT, which in a few left the potential's cell as it was.", "The energies of the metals with a U, and of O₂, F₂ and Cl₂, each have a shift that is fitted to measured formation enthalpies.", "A label such as Na1 counts that element's sites, in the structure's order.", "The formation energy is relative to bcc Na, Fe's fitted energy and O₂'s fitted energy.", "In our tests on oxides, the gap in r²SCAN with a U missed measured ones by 0.5 eV on average, and was about as often too wide as too narrow.", "r²SCAN+U can choose the wrong magnetic order, or give one to a crystal that really has none."], "caution": "Some of these results are doubtful; see the notes after them.", "structure": {"cell": {"a": 5.489, "b": 8.912, "c": 5.687, "beta": 111.25}, "sites": [["Na", "2a", 0, 0, 0], ["Na", "2d", 0, 0.5, 0.5], ["Na", "4g", 0, 0.3419, 0], ["Fe", "4h", 0, 0.1692, 0.5], ["O", "4i", 0.1831, 0, 0.701], ["O", "8j", 0.2712, 0.194, 0.2942]], "relaxed_in": "r²SCAN+U (U = 2.5 eV on Fe)", "before_relaxation": {"source": "a calculated one from the Materials Project", "space_group": "C2/m", "cell": {"a": 5.244, "b": 9.105, "c": 5.61, "beta": 108.69}, "sites": [["Na", "2a", 0, 0, 0], ["Na", "2d", 0, 0.5, 0.5], ["Na", "4g", 0, 0.3431, 0], ["Fe", "4h", 0, 0.1673, 0.5], ["O", "4i", 0.1916, 0, 0.7027], ["O", "8j", 0.2402, 0.1892, 0.2981]]}}, "values": {"formation_energy_eV_per_atom": -1.631, "energy_above_hull_meV_per_atom": 23, "band_gap_eV": 1.07, "gap_is_direct": false, "least_direct_gap_eV": 1.2, "density_g_per_cm3": 3.84, "volume_Å3_per_atom": 10.8, "magnetic_order": "antiferromagnetic", "kind_of_order_is_decided_in_this_method": true, "net_moment_μB_per_formula_unit": 0.0, "dimensions_of_bonding": 3, "is_polar": false, "nearest_neighbours_Å": {"Fe–O": 1.84, "Na–O": 2.21}, "neighbours": {"Na1": "6 O (2 at 2.27 and 4 at 2.49 Å) [NaO₆ octahedron, angles 79 to 101°]", "Na2": "6 O (4 at 2.21 and 2 at 2.40 Å) [NaO₆ octahedron, angles 77 to 103°]", "Na3": "6 O (2 at 2.22, 2 at 2.40 and 2 at 2.45 Å) [NaO₆ octahedron, uneven bonds, angles 73 to 108°]", "Fe": "6 O (2 at 1.84, 2 at 1.94 and 2 at 2.21 Å) [FeO₆ octahedron, uneven bonds, angles 78 to 97°]", "O1": "2 Fe at 1.94 Å (102° apart) and 4 Na (1 at 2.27 and 3 at 2.40 Å)", "O2": "2 Fe at 1.84 and 2.21 Å and 4 Na at 2.21 to 2.49 Å"}, "shortest_distances_of_other_pairs_Å": {"Na–Na": 2.82, "Na–Fe": 2.95, "Fe–Fe": 3.02}, "lowest_mixture_of_other_formulas": [{"formula": "Na3FeO4", "space_group": "C2/m", "share_of_atoms": 0.667, "formation_energy_eV_per_atom": -1.547, "structure_is_from": "the Materials Project"}, {"formula": "NaFeO2", "space_group": "R-3m", "share_of_atoms": 0.333, "formation_energy_eV_per_atom": -1.797, "structure_is_from": "the Materials Project"}], "energy_above_that_mixture_meV_per_atom": -1}, "notes_on_the_results": {"notes": ["A learned potential took the first steps in at least one of the crystal's relaxations, and DFT finished the one that gave this structure. The crystal may be unstable against a distortion of lower symmetry.", "Through their 6 O, Na1 and Na3 each share edges with 8 Na and 4 Fe, and corners with 2 Na (Na–O–Na 162 to 164°) and 4 Fe. Through its 6 O, Na2 shares edges with 6 Na and 6 Fe, and corners with 6 Na (Na–O–Na 162 to 164°). Through its 6 O, Fe shares edges with 9 Na and 3 Fe, and corners with 6 Na.", "The crystal lies 23 meV per atom above another structure of this formula, one from our own calculations in space group C2/c. That structure has a formation energy of −1.655 eV per atom and 10.9 Å³ per atom, and is listed with 24 atoms in its primitive cell. On its own mesh of k-points, that structure's gap is 1.5 eV in r²SCAN+U (a full calculation may find another magnetic order, and a gap that differs by about 1 eV).", "Occupations of the d shells' natural orbitals, out of 1 for each spin, with U = 2.5 eV on Fe: Fe, majority 1.00 × 3, 0.99, 0.71 and minority 0.38, 0.29, 0.19, 0.14 × 2.", "The electrons with a U may settle in several states, and this is the lowest that a search found in this cell.", "The band gap is indirect, from a point near k = (0.12, 0.01, 0.13) to the zone-boundary point k = (0, 1, 0.5). The least direct gap lies at a point near k = (0.23, 1, 0.26). Here k is in the reciprocal axes of the conventional cell.", "The search for the ground state also went on from the structure and moments of another calculation of this crystal, which had ended lower than its usual starts, and whose times aren't counted here. That calculation began from its own structure, in space group C2/m, which may have been a measured one."]}, "run_times": {"relaxation_and_ground_state": ["The learned potential PET-OMat, first guess at the structure, which DFT may not use (12 atoms): 10 s on 4 vCPUs (Intel Xeon).", "r²SCAN+U single point, 10 runs (12 atoms): from 8 s (80 k-points, spin-polarised) to 51 s (180 k-points, spin-polarised, light settings) on 4 vCPUs (Intel Xeon), summing to 2.8 min.", "r²SCAN+U single point, 23 runs (spin-polarised): from 4 s (12 atoms, 192 k-points, light settings) to 2.9 min (48 atoms, 192 k-points) on 16 vCPUs, summing to 12 min.", "r²SCAN+U search for the lowest filling of the orbitals, 4 runs (spin-polarised, light settings): from 8 s (12 atoms, 3×3×3 k-mesh) to 3.3 min (48 atoms, 9 k-points) on 4 vCPUs (Intel Xeon), summing to 3.8 min.", "r²SCAN+U search for the lowest filling of the orbitals (12 atoms, 3×3×3 k-mesh, spin-polarised, light settings): 6 s on 16 vCPUs (Intel Xeon).", "r²SCAN+U relaxation, 5 runs (spin-polarised): from 11 s (12 atoms, 294 k-points, 8 steps) to 4.3 min (48 atoms, 72 k-points, 12 steps) on 16 vCPUs, summing to 7.4 min.", "r²SCAN+U single point, 14 runs (spin-polarised): from 5 s (12 atoms, 45 k-points, light settings) to 37 s (12 atoms, 294 k-points) on 16 vCPUs (Intel Xeon), summing to 2.9 min.", "r²SCAN+U relaxation, 4 runs (12 atoms, spin-polarised): from 11 s (160 k-points, 7 steps) to 34 s (84 k-points, 2 steps) on 16 vCPUs (Intel Xeon), summing to 77 s.", "r²SCAN+U single point with band energies, 3 runs (12 atoms, 294 k-points, spin-polarised): from 17 s (bands at 17 k-points) to 33 s (bands at 152 k-points) on 16 vCPUs (Intel Xeon), summing to 69 s.", "Together these used 7.0 vCPU-hours."]}}